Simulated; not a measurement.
{"material": "amorphous SiO₂/largely crystalline HfO₂ with an oxide layer of 75% In and 25% Mg", "family": "dipole layers between amorphous silica and largely crystalline hafnia", "design": {"dopant": "Mg", "codopant": "In", "share": 75}, "added_cations_1e14_per_cm2": {"In": 5.44, "Mg": 1.81}, "method": "Learned potentials made this structure. NEP89 quenched the two films, and PET-MAD relaxed them, and then, with every mass set to 25 u, melted the middle of the stack at 5000 K, held it at 3200 K for 4.5 ps, cooled it to 1400 K in 9 ps and then to 100 K, and relaxed it. r²SCAN at 500 eV (PAW, Γ point, dipole correction) then relaxed it for up to 12 steps, towards 0.12 eV/Å. Atoms tagged 0 stayed where the potentials put them, and those tagged 2 moved as one body. The undoped stacks' and crystalline oxides' values were calculated beforehand in the DFT code, with the same PAW files. A threshold shift is the vacuum step of a blank, which is the same stack with a layer of HfO₂, less this stack's.", "check_against_measurements": "This method missed its check: for six elements, differences between mean shifts were 0.32 V off, where 0.25 was allowed and predicting no change gives 0.44. That supports a large change's direction, and not its size. The other quantities are unchecked. No measured shift was compared for In.", "limits": "There is no silicon channel, gate metal or fixed charge, and the layer was put at the interface by hand. The potentials have no explicit long-range electrostatics. PET-MAD's energies favour large dipoles more than r²SCAN's do, so it probably exaggerates differences between layers. The slab's free faces can set its gap. The melt's height is fixed by an assumed volume for each oxide, which the added thickness mostly repeats.", "note": "This is one small glass. Its step scatters from glass to glass by 0.6 to 1.2 V, depending on the layer, so only the mean of many is a prediction. A state's shares are as the DFT code divides it among the atoms, and another division would give other shares.", "zero_of_the_shifts": "The blank only adds HfO₂ to HfO₂, which should shift nothing, yet its vacuum step lies 0.26 ± 0.05 V from that of the stack with no layer, for an unknown cause. So the zero of these shifts is unsure by about that much, and those from the blank were mostly more negative than the measured ones.", "threshold_shift_of_all_cells_V": {"mean": -0.276, "standard_error": 0.065, "cells": 128, "mean_from_the_stack_with_no_layer": -0.012}, "r2SCAN": {"vacuum_step_hafnia_less_silica_eV": -0.852, "slab_gap_eV": 3.074, "highest_filled_state_shares": {"Si": 0.0, "O": 0.95, "Hf": 0.01, "In": 0.02, "Mg": 0.01}, "lowest_empty_state_shares": {"Si": 0.02, "O": 0.56, "Hf": 0.07, "In": 0.33, "Mg": 0.02}, "threshold_shift_V": -0.989, "largest_force_left_eV_per_angstrom": 0.114, "dopants": {"In": {"effective_coordination_number": 5.08, "oxygen_bond_angstrom": 2.173, "share_of_its_oxygens_on_Si": 0.27, "share_of_its_oxygens_on_Hf": 0.64}, "Mg": {"effective_coordination_number": 3.9, "oxygen_bond_angstrom": 1.972, "share_of_its_oxygens_on_Si": 0.25, "share_of_its_oxygens_on_Hf": 0.5}}, "Si_O_Si_bridges": 47, "oxygens_on_one_Si": 3, "O_O_bonds": 0}, "structure_from_the_learned_potentials": {"cell_angstrom": [10.5, 10.5, 29.0], "elements": "Si O O O O Si Si O O O Si O Si O O Si Si O Si Si O O O O O O O Si O O Si O O O O O O O Si O Si Si O O Si O Si O O O O Si O O O O Si O O O Si O O Si O O Si O O Si Si Si O O O O Hf O O Hf Hf O O O O O Hf O O O O O Hf O O O Hf O O O O O O Hf O O Hf Hf Hf O O O O O Hf O O Hf Hf Hf O O Hf O O Hf O O O O Hf Hf O O Hf O Hf O Hf Hf O Hf Hf O O In Mg O O O O In O O O O In Mg In In O In O", "tags": "1111101001001000110101010100110100111100100110101001001000011110010110111121112112111211121211222122111121221212211111122222212121221122221222221111111111111111111", "positions_angstrom": [[8.579, 2.866, 13.046], [5.811, 6.172, 14.306], [2.262, 8.519, 11.398], [6.861, 6.951, 11.822], [9.287, 2.852, 14.557], [1.683, 9.349, 6.017], [9.178, 6.858, 9.698], [3.358, 4.165, 8.613], [4.925, 0.256, 5.775], [8.408, 8.19, 10.139], [9.61, 0.079, 6.202], [5.833, 0.377, 8.242], [3.133, 1.974, 11.562], [0.012, 7.313, 8.894], [5.95, 8.423, 5.446], [5.747, 9.278, 8.512], [8.078, 2.116, 10.167], [2.311, 3.288, 12.008], [7.364, 8.308, 6.29], [5.884, 3.045, 11.988], [2.105, 6.207, 7.861], [0.253, 4.612, 12.736], [8.967, 1.576, 6.024], [8.988, 1.02, 13.13], [4.511, 8.769, 7.566], [5.864, 8.911, 10.116], [7.072, 8.589, 7.873], [4.584, 9.181, 5.972], [8.476, 0.563, 10.502], [3.692, 4.812, 20.044], [1.116, 0.447, 8.322], [4.576, 2.126, 12.292], [8.209, 4.13, 6.714], [3.106, 8.949, 5.294], [8.273, 4.573, 13.029], [2.278, 6.045, 12.36], [6.544, 2.652, 10.546], [2.334, 0.631, 11.998], [8.014, 2.541, 6.946], [8.266, 6.064, 8.614], [5.7, 6.211, 12.676], [0.682, 6.831, 7.489], [0.907, 7.991, 6.411], [10.445, 9.727, 11.96], [7.116, 8.385, 11.077], [1.533, 2.036, 8.308], [8.924, 10.42, 11.94], [8.243, 2.182, 8.518], [1.481, 4.947, 10.182], [2.145, 10.183, 7.329], [6.48, 2.259, 6.538], [1.454, 9.927, 11.328], [10.131, 0.107, 7.759], [10.202, 5.732, 6.833], [6.893, 2.475, 13.17], [7.892, 6.78, 6.12], [8.597, 5.654, 7.064], [3.987, 2.076, 7.348], [8.492, 9.428, 5.882], [9.472, 5.999, 11.019], [1.559, 4.693, 11.794], [3.529, 6.552, 10.063], [8.944, 2.865, 11.352], [5.31, 1.259, 6.979], [0.48, 10.253, 5.323], [3.468, 1.94, 9.981], [3.064, 2.584, 8.546], [1.243, 10.341, 9.793], [4.478, 7.26, 12.382], [2.675, 5.5, 9.18], [3.125, 7.164, 11.533], [9.422, 5.636, 12.616], [4.837, 5.811, 16.919], [4.915, 7.516, 19.155], [1.939, 9.326, 21.892], [5.272, 9.626, 14.969], [8.247, 6.915, 19.476], [2.264, 6.222, 18.497], [8.937, 9.326, 21.89], [7.56, 4.079, 17.259], [1.919, 0.71, 19.335], [3.689, 9.0, 23.705], [6.395, 3.27, 15.846], [7.211, 5.966, 17.946], [0.721, 2.411, 19.44], [1.934, 1.354, 21.69], [1.868, 4.126, 19.283], [5.467, 0.09, 18.029], [3.202, 2.427, 18.65], [5.438, 4.075, 21.89], [0.898, 1.975, 15.764], [8.939, 4.078, 21.894], [5.378, 1.657, 19.448], [7.511, 8.658, 19.404], [3.687, 1.308, 23.645], [0.187, 6.56, 23.655], [3.689, 10.439, 22.174], [8.785, 3.057, 18.322], [7.188, 6.558, 23.65], [1.939, 4.078, 21.889], [3.756, 8.281, 16.679], [9.288, 0.294, 17.971], [3.816, 0.214, 20.025], [5.33, 5.57, 19.061], [0.19, 3.748, 23.704], [7.241, 0.923, 19.704], [5.438, 7.854, 23.28], [0.187, 10.441, 22.175], [1.158, 7.235, 19.632], [7.186, 3.749, 23.706], [0.18, 0.037, 20.121], [0.187, 9.002, 23.704], [8.936, 1.355, 21.694], [3.954, 1.417, 15.31], [4.03, 9.084, 18.543], [2.143, 8.939, 19.204], [0.378, 5.294, 20.097], [9.291, 1.55, 19.505], [7.5, 9.975, 17.818], [8.937, 7.855, 23.281], [8.939, 6.606, 21.696], [3.689, 6.558, 23.652], [5.437, 2.603, 23.28], [5.435, 1.354, 21.694], [0.187, 1.308, 23.647], [2.658, 2.422, 16.55], [7.186, 9.0, 23.705], [5.886, 3.434, 18.658], [5.436, 6.602, 21.697], [0.929, 6.326, 15.51], [8.938, 2.603, 23.28], [1.937, 7.856, 23.284], [5.493, 4.637, 12.196], [9.981, 7.358, 18.522], [0.188, 5.193, 22.181], [5.439, 9.325, 21.888], [3.689, 5.192, 22.179], [7.188, 1.307, 23.651], [3.328, 9.923, 15.473], [7.188, 5.19, 22.179], [1.936, 6.606, 21.7], [1.938, 2.603, 23.276], [7.189, 10.441, 22.177], [3.688, 3.749, 23.704], [7.664, 9.406, 12.228], [9.676, 0.707, 15.378], [0.651, 8.028, 14.104], [2.54, 0.276, 17.352], [8.984, 5.204, 16.265], [7.527, 8.293, 16.619], [9.606, 6.9, 13.57], [6.036, 1.284, 15.04], [7.059, 5.415, 20.192], [1.484, 4.079, 17.316], [2.224, 9.12, 14.19], [3.258, 4.076, 15.474], [5.721, 7.682, 15.819], [5.11, 4.583, 15.322], [2.708, 5.92, 16.475], [0.135, 4.166, 15.524], [10.102, 9.125, 15.4], [9.424, 7.281, 16.187], [7.662, 0.624, 16.037]]}, "structure_after_r2SCAN": {"cell_angstrom": [10.5, 10.5, 29.0], "elements": "Si O O O O Si Si O O O Si O Si O O Si Si O Si Si O O O O O O O Si O O Si O O O O O O O Si O Si Si O O Si O Si O O O O Si O O O O Si O O O Si O O Si O O Si O O Si Si Si O O O O Hf O O Hf Hf O O O O O Hf O O O O O Hf O O O Hf O O O O O O Hf O O Hf Hf Hf O O O O O Hf O O Hf Hf Hf O O Hf O O Hf O O O O Hf Hf O O Hf O Hf O Hf Hf O Hf Hf O O In Mg O O O O In O O O O In Mg In In O In O", "tags": "1111101001001000110101010100110100111100100110101001001000011110010110111121112112111211121211222122111121221212211111122222212121221122221222221111111111111111111", "positions_angstrom": [[8.523, 2.867, 12.926], [5.881, 6.156, 14.108], [2.359, 8.597, 11.154], [6.85, 6.928, 11.64], [9.116, 2.922, 14.464], [1.683, 9.349, 6.017], [9.168, 6.887, 9.665], [3.358, 4.165, 8.613], [4.925, 0.256, 5.775], [8.431, 8.237, 10.102], [9.61, 0.079, 6.202], [5.833, 0.377, 8.242], [3.084, 2.047, 11.558], [0.012, 7.313, 8.894], [5.95, 8.423, 5.446], [5.747, 9.278, 8.512], [8.062, 2.094, 10.124], [2.301, 3.386, 12.01], [7.364, 8.308, 6.29], [5.851, 3.053, 11.833], [2.105, 6.207, 7.861], [0.198, 4.684, 12.736], [8.967, 1.576, 6.024], [9.027, 1.062, 13.016], [4.511, 8.769, 7.566], [5.86, 8.941, 10.11], [7.072, 8.589, 7.873], [4.584, 9.181, 5.972], [8.448, 0.545, 10.471], [3.564, 4.904, 19.577], [1.116, 0.447, 8.322], [4.556, 2.159, 12.236], [8.209, 4.13, 6.714], [3.106, 8.949, 5.294], [8.18, 4.576, 12.857], [2.172, 6.185, 12.287], [6.516, 2.642, 10.413], [2.268, 0.728, 12.0], [8.014, 2.541, 6.946], [8.266, 6.064, 8.614], [5.703, 6.198, 12.504], [0.682, 6.831, 7.489], [0.907, 7.991, 6.411], [10.442, 9.665, 11.921], [7.128, 8.412, 11.029], [1.533, 2.036, 8.308], [8.936, 10.402, 11.894], [8.243, 2.182, 8.518], [1.457, 4.97, 10.162], [2.145, 10.183, 7.329], [6.48, 2.259, 6.538], [1.473, 9.955, 11.34], [10.131, 0.107, 7.759], [10.202, 5.732, 6.833], [6.874, 2.438, 12.962], [7.892, 6.78, 6.12], [8.597, 5.654, 7.064], [3.987, 2.076, 7.348], [8.492, 9.428, 5.882], [9.488, 5.995, 10.946], [1.518, 4.775, 11.779], [3.571, 6.515, 10.045], [8.946, 2.879, 11.255], [5.31, 1.259, 6.979], [0.48, 10.253, 5.323], [3.45, 1.969, 9.988], [3.064, 2.584, 8.546], [1.2, 10.416, 9.817], [4.469, 7.259, 12.322], [2.675, 5.5, 9.18], [3.126, 7.222, 11.457], [9.313, 5.662, 12.52], [4.664, 5.848, 16.535], [4.842, 7.624, 18.642], [1.808, 9.433, 21.408], [5.131, 9.648, 14.579], [8.117, 7.0, 18.986], [2.125, 6.331, 18.077], [8.807, 9.433, 21.407], [7.466, 4.154, 16.764], [1.793, 0.79, 18.878], [3.559, 9.107, 23.221], [6.208, 3.281, 15.473], [7.056, 6.036, 17.454], [0.6, 2.503, 18.974], [1.804, 1.461, 21.207], [1.735, 4.231, 18.854], [5.334, 0.176, 17.568], [3.099, 2.501, 18.206], [5.308, 4.182, 21.407], [0.84, 2.02, 15.371], [8.808, 4.185, 21.41], [5.243, 1.76, 18.982], [7.414, 8.756, 19.018], [3.557, 1.414, 23.161], [0.057, 6.666, 23.172], [3.559, 10.546, 21.69], [8.669, 3.153, 17.86], [7.058, 6.665, 23.166], [1.809, 4.185, 21.406], [3.592, 8.332, 16.239], [9.193, 0.42, 17.495], [3.691, 0.294, 19.559], [5.213, 5.643, 18.61], [0.06, 3.855, 23.22], [7.126, 1.018, 19.215], [5.307, 7.961, 22.797], [0.057, 10.548, 21.692], [1.015, 7.358, 19.181], [7.056, 3.855, 23.222], [0.046, 0.124, 19.642], [0.057, 9.109, 23.22], [8.805, 1.461, 21.21], [3.806, 1.452, 14.876], [3.9, 9.174, 18.088], [2.022, 9.031, 18.751], [0.238, 5.394, 19.624], [9.178, 1.667, 19.049], [7.364, 10.076, 17.437], [8.807, 7.961, 22.798], [8.809, 6.712, 21.213], [3.559, 6.665, 23.169], [5.307, 2.71, 22.796], [5.305, 1.46, 21.211], [0.057, 1.415, 23.163], [2.569, 2.496, 16.119], [7.056, 9.106, 23.221], [5.773, 3.521, 18.215], [5.305, 6.708, 21.213], [0.839, 6.452, 15.119], [8.808, 2.71, 22.796], [1.807, 7.962, 22.801], [5.445, 4.64, 12.009], [9.853, 7.459, 18.059], [0.058, 5.3, 21.698], [5.309, 9.432, 21.405], [3.559, 5.299, 21.696], [7.058, 1.414, 23.168], [3.178, 9.973, 15.028], [7.058, 5.297, 21.695], [1.806, 6.712, 21.216], [1.808, 2.71, 22.793], [7.059, 10.548, 21.694], [3.558, 3.856, 23.221], [7.673, 9.394, 12.211], [9.593, 0.762, 15.235], [0.508, 8.119, 13.789], [2.432, 0.327, 16.904], [8.912, 5.304, 15.877], [7.409, 8.383, 16.27], [9.389, 6.973, 13.418], [5.884, 1.288, 14.679], [6.944, 5.507, 19.714], [1.39, 4.172, 16.892], [2.114, 9.151, 13.703], [3.092, 4.163, 15.014], [5.612, 7.728, 15.515], [4.949, 4.606, 14.972], [2.593, 6.048, 16.06], [0.082, 4.28, 15.173], [10.023, 9.206, 15.103], [9.288, 7.369, 15.788], [7.507, 0.655, 15.664]]}, "run_times": ["melt and quench of 2 cells with the learned potential PET-MAD, 64 runs (163 atoms): 2,043 to 5,865 s each on 4 vCPUs (AMD EPYC, Intel Xeon).", "r²SCAN relaxation, 128 runs (163 atoms): 87 to 713 s each on 16 vCPUs (AMD EPYC, Intel Xeon).", "HSE06 single point, 4 runs (163 atoms): 634 to 851 s each on 16 vCPUs (AMD EPYC, Intel Xeon)."]}